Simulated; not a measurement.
{"formula": "BiF4", "space_group": "I4_1/amd", "property": "Bader charges", "method": {"name": "r²SCAN, with Bader's analysis of the density", "program": "our DFT code", "known_error": "In our tests on over 100 crystals, our DFT code's and VASP's mean charges of an element differed by 0.01 e in the median, and by about 0.3 e at most, in perchlorates, where our DFT code's match a calculation with all the electrons."}, "notes": ["A Bader charge is not an oxidation state: in a salt it's usually smaller, and in an alloy it also counts how the atoms share the space.", "Our own script averages the atoms' charges, and gives any maximum of the density on a bond between two like atoms of a non-metal or metalloid to those atoms.", "Electrons between the atoms, as in an electride, count as an atom's unless the density has a maximum there.", "The values leave out spin–orbit coupling."], "caution": "The crystal's structure or ground state is in some doubt; see the notes after the results.", "structure": {"origin_choice": 2, "cell": {"a": 6.933, "c": 5.93}, "sites": [["Bi", "4a", 0, 0.75, 0.125], ["F", "16h", 0, 0.0592, 0.1904]], "relaxed_in": "r²SCAN", "starting_structure": "a calculated one from the Alexandria database"}, "values": {"mean_charges_e": {"Bi": 2.61, "F": -0.65}, "mean_basin_volumes_Å3": {"Bi": 13.2, "F": 14.5}}, "ground_state": {"method": "r²SCAN", "program": "our DFT code", "energy_above_hull_meV_per_atom": 64, "magnetic_order": "none"}, "notes_on_the_results": {"notes": ["The remaining notes are on the crystal's structure and ground state.", "Learned potentials relaxed some other structures of this formula and put them higher, and DFT didn't calculate them, so one may still be lower.", "The ground state's bands, in r²SCAN, touch or overlap only slightly, and that functional can close a real gap."]}, "run_times": {"this_property": ["Our DFT code, r²SCAN single point with Bader charges (10 atoms, 9×9×9 k-mesh): 16 s on 4 vCPUs (AMD EPYC)."]}}